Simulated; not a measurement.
{"formula": "ScHfFe4", "space_group": "F-43m", "property": "orbital make-up of the electronic states", "method": {"name": "r²SCAN, with Löwdin's projections of the states", "program": "our DFT code", "known_error": "In our tests on 61 crystals, our DFT code and VASP agreed within 0.05 eV on a centre and 1 point on a share nine times in ten, but another choice of orbitals often changes a share by 10 to 60% of itself, and typically moves a centre by 0.1 eV, or by 0.3 for an early metal's d and 0.7 for a metal's p."}, "notes": ["Our DFT code projects the states on free atoms' orbitals, made orthogonal by Löwdin's method, and our own script averages over energy, so counts and shares are approximate.", "A shell's centre is the mean energy of the middle 80% of its filled states, over all its element's atoms, and its marks are the means around their 10% and 90% points. Its count includes its share of the bonds, so a formally empty shell has one too.", "Energies are from the Fermi level, and states are counted down to −12 eV, or −17 for Sc 3d and Hf 5d. A shell may have gaps between its marks, so its centre is a mean and needn't be a level. Weight in a distant band can pull a mark far out, and the centre too.", "Densities of states are of both spins, and are converged to about 5%, except beside narrow peaks and in dips. Those at the Fermi level are averaged over about 0.1 eV, so beside a steep edge they take in its tail.", "The rest of the states lies in shells that aren't named, such as most elements' outer s, or in no orbital, as between the atoms. Most metals' empty p shells aren't projected on, so their neighbours' counts and shares take in part of that weight.", "The d shell of Sc is wide enough to take in part of the neighbours' states, so its weight in the filled states and at the Fermi level can be too high.", "These states are calculated without spin–orbit coupling, which would split Hf 5d.", "The remaining notes are on the crystal's structure and ground state.", "r²SCAN can give a metal moments that are too large, or that the real one lacks, and can choose the wrong order."], "structure": {"cell": {"a": 7.032}, "sites": [["Sc", "4a", 0, 0, 0], ["Hf", "4c", 0.25, 0.25, 0.25], ["Fe", "16e", 0.6251, 0.6251, 0.6251]], "relaxed_in": "r²SCAN", "starting_structure": "a calculated one from the Alexandria database"}, "values": {"filled_shells": {"Sc 3d": {"electrons_per_atom": 2.0, "centre_eV": -1.84, "lower_mark_eV": -4.2, "upper_mark_eV": -0.6}, "Hf 5d": {"electrons_per_atom": 3.2, "centre_eV": -2.19, "lower_mark_eV": -4.3, "upper_mark_eV": -0.7}, "Fe 3d": {"electrons_per_atom": 6.8, "centre_eV": -2.36, "lower_mark_eV": -4.0, "upper_mark_eV": -0.8}}, "states_at_the_fermi_level_per_eV_per_atom": 0.35, "mean_states_per_eV_per_atom_in_ranges_from_the_fermi_level": {"−1.5 to 0 eV": 1.3, "−0.3 to 0 eV": 0.23, "0 to 0.3 eV": 0.44, "0 to 1.5 eV": 0.76}, "shares_at_the_fermi_level_percent": {"Fe 3d": 53, "Hf 5d": 13, "Sc 3d": 9, "the rest": 25}, "states_at_the_fermi_level_per_eV_per_atom_of_its_element": {"Sc 3d": 0.18, "Hf 5d": 0.27, "Fe 3d": 0.28}}, "ground_state": {"method": "r²SCAN", "program": "our DFT code", "energy_above_hull_meV_per_atom": 0, "magnetic_order": "ferrimagnetic"}, "notes_on_the_results": {"notes": ["Within 1.5 eV of the Fermi level the density of states, per eV and atom and averaged over about 0.1 eV, is highest (2.34) at −0.95 eV. It stays above half of that from −1.68 to −0.58 eV, which reaches beyond those 1.5 eV. Within 1.5 eV of the Fermi level it is lowest (0.20) at −0.20 eV."]}, "run_times": {"this_property": ["Our DFT code, r²SCAN single point with density of states (6 atoms, 9×9×9 k-mesh, 16×16×16 k-mesh for the density of states, spin-polarised): 78 s on 4 vCPUs (AMD EPYC)."]}}